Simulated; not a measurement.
{"title": "P(SiH₃)₃(g) + Cl* → P(SiH₃)₂* + SiH₃Cl(g), at a surface Si atom on Cl-covered Si(001)-2×1", "sort": "exchange with a surface group", "process": "epitaxy on Si from the vapour, or its doping, pretreatment or contamination", "equation": "P(SiH₃)₃(g) + Cl* → P(SiH₃)₂* + SiH₃Cl(g)", "surface": "Cl-covered Si(001)-2×1: rows of dimers, eight to a cell. Each dangling bond bears Cl. The site is a surface Si atom. In the equation, * marks a group on the surface.", "molecules": ["trisilylphosphine"], "series": [{"series": "exchange with a surface group, as the reaction changes (crystal: Si; face: (001)-2×1; cover of the other sites: Cl; at a surface Si atom)", "what_changes": "the reaction", "here": "P(SiH₃)₃(g) + Cl* → P(SiH₃)₂* + SiH₃Cl(g)"}, {"series": "exchange with a surface group, as the crystal changes (reaction: P(SiH₃)₃(g) + Cl* → P(SiH₃)₂* + SiH₃Cl(g); face: (001)-2×1; cover of the other sites: Cl)", "what_changes": "the crystal", "here": "Si, at a surface Si atom"}, {"series": "exchange with a surface group, as the face changes (reaction: P(SiH₃)₃(g) + Cl* → P(SiH₃)₂* + SiH₃Cl(g); crystal: Si; cover of the other sites: Cl; at a surface Si atom)", "what_changes": "the face", "here": "(001)-2×1"}, {"series": "exchange with a surface group, as the site's atoms change (reaction: P(SiH₃)₃(g) + Cl* → P(SiH₃)₂* + SiH₃Cl(g); crystal: Si; face: (001)-2×1; cover of the other sites: Cl)", "what_changes": "the site's atoms", "here": "at a surface Si atom"}], "method": {"slab": "The slab has 7 atomic layers, and was built at the bulk's r²SCAN+rVV10 lattice constants. Its lowest two layers are held, as is the underside's ending of H. The top's reconstruction and cover were chosen, and weren't tested against others. For this record DFT relaxed all but the 64 held atoms of the slab's 160 (Si₁₁₂H₃₂Cl₁₆), in a periodic cell of 15.37 by 15.37 Å at 90° (2.36 nm²) that is 30 Å high. Any DFT that went into making the slab beforehand, as for its lattice constants, was done in our DFT code, another plane-wave PAW code.", "dft": "Plane-wave PAW DFT in VASP 6.6.1, with a cutoff of 500 eV, the single k-point (0.25, 0.25), Gaussian smearing of 0.02 eV and a dipole correction. Each gas is one molecule in a box, at the same cutoff. The PAW datasets are VASP's Cl_h, H_GW, P_h and Si, whose projectors are applied in real space on slabs. Structures were converged on r²SCAN+rVV10's own forces, to 0.03 eV/Å unless a doubt says otherwise, by our optimiser, in which a learned potential only chooses the next point. Each energy is then a single point from a fresh start, with its total moment held at a whole number. Where a closed shell on a slab had orbitals that polarise easily, or a narrow gap, a start with opposed moments was tried too, and a triplet if that won, if the gap was narrow or, in r²SCAN+rVV10, if one atom had filled and empty levels close together. A molecule with a small gap was tried at other total moments. Other methods began from r²SCAN+rVV10's moments, and on a slab kept an open shell's total. The lowest state is given, and that search can miss a lower one. The values in HSE06-D3(BJ), rev-vdW-DF2 and RPBE are such single points on r²SCAN+rVV10's structures, and not those methods' own minima or saddles. RPBE has no dispersion term, so can put a state that dispersion binds, as it does a large adsorbed molecule, far too high. Short launches in RPBE start each run, seed its spins, and print the charges of r²SCAN+rVV10's orbitals, which they then hold still. Their energies and forces, of which VASP can warn, aren't used.", "search": "Paths were searched with the potential PET-MAD (PET-MAD-S 1.6, learned from r²SCAN without spin), with D3(BJ) added. From 1 choice of reacting atoms it relaxed 112 poses with the bonds half made, tried to climb from 18 of them to saddles, and drove the bonds from 10 other starts, and found 18 paths, repeats included. 3 of the lowest paths were then tried in DFT. The record gives one that runs downhill from the gas if there is one, and otherwise the lowest, preferring those without side reactions. Each saddle has a negative curvature in DFT, and was followed down on both sides. A lower path, or another reaction altogether, may exist. Any barrier between the gas and the path's start wasn't searched for in DFT.", "clusters": "A value “on a cluster” is the slab's in HSE06-D3(BJ), plus the named method's less HSE06-D3(BJ)'s on H18ClPSi7, which is cut from each structure around the reacting atoms, with H on its 9 cut bonds. A gas is its own cluster. Those runs are PySCF's, all-electron and scalar-relativistic (X2C), with density fitting and no counterpoise correction. The functionals are in x2c-TZVPPall with added diffuse functions, and the VV10 and rVV10 terms are evaluated on densities that were converged without them. CCSD(T) is on restricted Hartree–Fock orbitals in x2c-TZVPPall, with a frozen core, and without the empty natural orbitals that MP2 and HSE06 hardly fill. MP2 adds those orbitals and the step to x2c-QZVPPall with diffuse functions, without extrapolating. Whatever the cluster leaves out, such as most of a molecule's binding by dispersion, stays the hybrid's. As a test of the cut, the change from r²SCAN+rVV10 to HSE06-D3(BJ) in the barrier differs by 0.14 eV between cluster and slab, or 10% of that value. In six other cases, ωB97M-V's values on a cluster lay a mean 0.07 eV (6%) from its values on the whole slab in our DFT code, mostly binding more, and 0.19 eV (25%) for one adsorption.", "zero_point_terms": "They are harmonic, from the vibrations of 18 atoms at and around the reacting bonds, with all the others held. Each is for r²SCAN+rVV10's own states, and needn't suit a method whose value is between others. DFT's are from central differences of 0.03 Å, which soften the turning of an X–H, so that a free H₂'s or HF's reads up to about 200i cm⁻¹. "}, "known_errors": ["This sort of step hasn't been checked against measurements. Where 17 of our saddles' energies from the gas were set against experiments, mostly for small molecules on silicon and metals, r²SCAN+rVV10 was off by 0.38 eV on average (70% of their mean size), and too low in 16. On the same structures the error was 0.30 eV (55%) in rev-vdW-DF2, 0.28 eV (51%) in RPBE. These checks, and any counts of repeated searches, are from calculations in our DFT code, another code. On our DFT code's structures for 81 cases, VASP's barriers and energies differed from that code's by a mean 0.016 eV in r²SCAN+rVV10 (1.4% of their mean size), by 0.009 eV or less in HSE06-D3(BJ) and RPBE (under 1%), and by 0.031 eV in rev-vdW-DF2 (3%). In the 38 quickest of 64 cases that were repeated whole, r²SCAN+rVV10's values differed by a median 0.013 eV (1%). But three of those searches ended with another path or site, and had values up to fourfold, or 1.5 eV, apart.", "In 94 random steps of this kind, a second search with two to four times the tries found a path more than 0.1 eV lower, or one with no barrier, in 6, where barriers averaged 1.0 eV. Six slower ones hadn't ended, and neither search can find a mechanism that wasn't among its routes.", "In our DFT code, a finer k-mesh moved barriers and reaction energies by under 0.01 eV on average (under 1%), and by 0.17 eV at most.", "Energies are electronic ones, extrapolated to no smearing, with no zero-point, thermal or entropy terms and no spin–orbit coupling. They hold for this slab and coverage, and the slab's size wasn't varied for this case."], "doubts": ["Some of these results are doubtful; see the notes after them."], "reacting_bonds": {"site_and_mechanism": "the two bonds swap partners", "bonds_to_form": ["P161–Si11", "Si162–Cl159"], "bonds_to_break": ["P161–Si162", "Si11–Cl159"]}, "outcome": "Two saddles were found on the path.", "values": [{"quantity": "barrier", "definition": "The energy of saddle 2 less that of the path's start. It's the path's largest rise from a minimum to a later saddle.", "eV": {"r²SCAN+rVV10": 1.36, "CCSD(T) on a cluster": 1.37, "HSE06-D3(BJ)": 1.16, "rev-vdW-DF2": 1.18, "RPBE": 2.72, "ωB97M-V on a cluster": 1.34}, "agreement": "The slab's 3 methods with dispersion span 0.20 eV, or 15% of r²SCAN+rVV10's value.", "zero_point_term_to_add_eV": {"r²SCAN+rVV10": 0.07}}, {"quantity": "saddle's energy from the gas", "definition": "The energy of saddle 2 less that of the reactants apart. It's negative where the saddle lies below the gas's level.", "eV": {"r²SCAN+rVV10": 1.04, "CCSD(T) on a cluster": 0.96, "HSE06-D3(BJ)": 0.73, "rev-vdW-DF2": 0.83, "RPBE": 2.93, "ωB97M-V on a cluster": 0.93}, "agreement": "The slab's 3 methods with dispersion agree on the sign, and span 0.31 eV, or 30% of r²SCAN+rVV10's value. RPBE, without dispersion, has the same sign as r²SCAN+rVV10.", "zero_point_term_to_add_eV": {"r²SCAN+rVV10": 0.07}}, {"quantity": "reverse barrier", "definition": "The energy of saddle 2 less that of the path's end. It's the largest such rise on the way back from the path's end.", "eV": {"r²SCAN+rVV10": 0.75, "CCSD(T) on a cluster": 0.89, "HSE06-D3(BJ)": 0.69, "rev-vdW-DF2": 0.62, "RPBE": 0.68, "ωB97M-V on a cluster": 0.84}, "agreement": "The slab's 3 methods with dispersion span 0.13 eV, or 17% of r²SCAN+rVV10's value.", "zero_point_term_to_add_eV": {"r²SCAN+rVV10": -0.02}}, {"quantity": "largest rise", "definition": "Each method's own largest rise from one state to a later one, between the reactants and the products, among the states that it calculated. In r²SCAN+rVV10 it's from the path's start to saddle 2.", "eV": {"r²SCAN+rVV10": 1.36, "CCSD(T) on a cluster": 1.37, "HSE06-D3(BJ)": 1.16, "rev-vdW-DF2": 1.18, "RPBE": 2.93, "ωB97M-V on a cluster": 1.34}, "agreement": "The slab's 3 methods with dispersion span 0.20 eV, or 15% of r²SCAN+rVV10's value.", "zero_point_term_to_add_eV": {"r²SCAN+rVV10": 0.07}}, {"quantity": "adsorption energy", "definition": "The energy of the path's start less that of the reactants apart. It's negative where the gas binds, before it reacts. Only places near the reacting sites were searched.", "eV": {"r²SCAN+rVV10": -0.32, "CCSD(T) on a cluster": -0.41, "HSE06-D3(BJ)": -0.44, "rev-vdW-DF2": -0.35, "RPBE": 0.21, "ωB97M-V on a cluster": -0.41}, "agreement": "The slab's 3 methods with dispersion agree on the sign, and span 0.12 eV, or 38% of r²SCAN+rVV10's value. RPBE, without dispersion, has the opposite sign to r²SCAN+rVV10.", "zero_point_term_to_add_eV": {"r²SCAN+rVV10": 0.01}}, {"quantity": "reaction energy", "definition": "The energy of the products apart less that of the reactants apart. It's negative where the step releases energy. The surface after was relaxed from this path's end, and may not be in its lowest form.", "eV": {"r²SCAN+rVV10": -0.01, "CCSD(T) on a cluster": -0.18, "HSE06-D3(BJ)": -0.16, "rev-vdW-DF2": -0.06, "RPBE": 0.7, "ωB97M-V on a cluster": -0.12}, "agreement": "The slab's 3 methods with dispersion agree on the sign, and span 0.15 eV.", "zero_point_term_to_add_eV": {"r²SCAN+rVV10": 0.04}}, {"quantity": "reaction energy before anything leaves", "definition": "The energy of the path's end less that of the reactants apart.", "eV": {"r²SCAN+rVV10": 0.29, "CCSD(T) on a cluster": 0.07, "HSE06-D3(BJ)": 0.04, "rev-vdW-DF2": 0.21, "RPBE": 2.25, "ωB97M-V on a cluster": 0.09}, "agreement": "The slab's 3 methods with dispersion agree on the sign, and span 0.25 eV, or 86% of r²SCAN+rVV10's value. RPBE, without dispersion, has the same sign as r²SCAN+rVV10.", "zero_point_term_to_add_eV": {"r²SCAN+rVV10": 0.09}}, {"quantity": "desorption energy of what leaves", "definition": "The energy of the products apart less that of the path's end. It includes the surface's relaxation afterwards, and no barrier to it was searched for.", "eV": {"r²SCAN+rVV10": -0.29, "CCSD(T) on a cluster": -0.25, "HSE06-D3(BJ)": -0.2, "rev-vdW-DF2": -0.27, "RPBE": -1.54, "ωB97M-V on a cluster": -0.21}, "agreement": "The slab's 3 methods with dispersion agree on the sign, and span 0.09 eV, or 31% of r²SCAN+rVV10's value. RPBE, without dispersion, has the same sign as r²SCAN+rVV10.", "zero_point_term_to_add_eV": {"r²SCAN+rVV10": -0.06}}], "rate_constants": {"about": "log₁₀ of rates in s⁻¹ over one saddle at one site, by harmonic transition-state theory. Each takes its method's energies, and r²SCAN+rVV10's quantum vibrations of the atoms that the zero-point terms cover, with those under 50 cm⁻¹ raised to that. The spread is that of the methods with dispersion. It isn't the whole error, since tunnelling, other paths, anharmonic motion and the other atoms' entropy are left out. None is given where a barrier is too low for the theory, or from a molecule that the method binds by under 3kT. They haven't been checked against measurements, and aren't rates of growth or etching.", "tables": [{"of": "From the gas over saddle 2. It's for a free site and an ideal gas at 1 Torr, and holds while adsorbed molecules mostly desorb again. None is given where they would mostly fill the site.", "rates": [{"celsius": 400, "log10_per_second": {"r²SCAN+rVV10": -9.9, "CCSD(T) on a cluster": -9.3, "HSE06-D3(BJ)": -7.6, "rev-vdW-DF2": -8.3, "RPBE": -24.0, "ωB97M-V on a cluster": -9.1}, "spread_in_decades": 2.3}, {"celsius": 600, "log10_per_second": {"r²SCAN+rVV10": -7.9, "CCSD(T) on a cluster": -7.4, "HSE06-D3(BJ)": -6.1, "rev-vdW-DF2": -6.7, "RPBE": -18.8, "ωB97M-V on a cluster": -7.2}, "spread_in_decades": 1.8}, {"celsius": 800, "log10_per_second": {"r²SCAN+rVV10": -6.5, "CCSD(T) on a cluster": -6.2, "HSE06-D3(BJ)": -5.1, "rev-vdW-DF2": -5.6, "RPBE": -15.4, "ωB97M-V on a cluster": -6.0}, "spread_in_decades": 1.4}, {"celsius": 1000, "log10_per_second": {"r²SCAN+rVV10": -5.6, "CCSD(T) on a cluster": -5.3, "HSE06-D3(BJ)": -4.4, "rev-vdW-DF2": -4.8, "RPBE": -13.1, "ωB97M-V on a cluster": -5.2}, "spread_in_decades": 1.2}]}, {"of": "From the path's start over saddle 2. The molecule can desorb instead, so this doesn't rank gases by how readily they react.", "rates": [{"celsius": 400, "log10_per_second": {"r²SCAN+rVV10": -0.9, "CCSD(T) on a cluster": -1.0, "HSE06-D3(BJ)": 0.5, "rev-vdW-DF2": 0.4, "RPBE": null, "ωB97M-V on a cluster": -0.8}, "spread_in_decades": 1.5}, {"celsius": 600, "log10_per_second": {"r²SCAN+rVV10": 1.4, "CCSD(T) on a cluster": 1.4, "HSE06-D3(BJ)": 2.5, "rev-vdW-DF2": 2.5, "RPBE": null, "ωB97M-V on a cluster": 1.5}, "spread_in_decades": 1.1}, {"celsius": 800, "log10_per_second": {"r²SCAN+rVV10": 2.9, "CCSD(T) on a cluster": 2.9, "HSE06-D3(BJ)": 3.8, "rev-vdW-DF2": 3.8, "RPBE": null, "ωB97M-V on a cluster": 3.0}, "spread_in_decades": 0.9}, {"celsius": 1000, "log10_per_second": {"r²SCAN+rVV10": null, "CCSD(T) on a cluster": 3.9, "HSE06-D3(BJ)": 4.7, "rev-vdW-DF2": 4.6, "RPBE": null, "ωB97M-V on a cluster": 4.0}}]}]}, "notes": ["HSE06-D3(BJ)'s exact exchange is on VASP's coarser grid (PRECFOCK = Fast). "], "states": {"about": "All of these are r²SCAN+rVV10's, unless a key names another method. An atom's number is its place in the cell, and a bonded neighbour is any atom within about 1.3 times the sum of the covalent radii, which at a saddle can be a mere contact. Energies count from the surface before the step, with any arriving gas far away. An imaginary wavenumber is from DFT's curvature along a direction that the optimiser's model gave, so its size is roughly a lower limit. Stiff vibrations are the harmonic ones above 1300 cm⁻¹, of the atoms around the reacting bonds alone. A slab's gap and edges are those of the whole thin slab at its k-points, surface states and underside included, so they aren't the material's own. Those points omit Γ, so they can overstate even the slab's gap, and serve only to compare states. Where a molecule has no bound empty level, its LUMO is a state of its box. The dipole is the whole cell's, and is positive where its positive end is on top. Bader's charges are left out where their basins were doubtful, and on a slab with covalent bonds between like atoms, where their signs can mislead. Hirshfeld's are on another scale, and are usually several times smaller. ", "in_order": [{"state": "the surface before the step", "is": "a minimum", "lengths_Å": {"Si11–Cl159": 2.06}, "bonded_neighbours_Å": {"Si11": "Cl159 2.06, Si23 2.35, Si27 2.35, Si12 2.42", "Cl159": "Si11 2.06"}, "hirshfeld_charges_e": {"Si11": 0.1, "Cl159": -0.09}, "gap_eV": {"r²SCAN+rVV10": 1.84, "HSE06-D3(BJ)": 2.28}, "band_edges_from_the_vacuum_eV": {"r²SCAN+rVV10": {"highest_filled": -6.36, "lowest_empty": -4.53}, "HSE06-D3(BJ)": {"highest_filled": -6.7, "lowest_empty": -4.42}}, "dipole_e_Å": -1.16}, {"state": "the arriving gas", "is": "a molecule of Si₃PH₉", "lengths_Å": {"P161–Si162": 2.24}, "bonded_neighbours_Å": {"P161": "Si166 2.24, Si162 2.24, Si170 2.24", "Si162": "H165 1.48, H163 1.48, H164 1.49, P161 2.24"}, "hirshfeld_charges_e": {"P161": -0.1, "Si162": 0.25}, "homo_lumo_gap_eV": {"r²SCAN+rVV10": 5.9, "HSE06-D3(BJ)": 6.32}}, {"state": "the path's start", "is": "a minimum", "energy_eV": -0.32, "lengths_Å": {"P161–Si11": 4.97, "Si162–Cl159": 3.9, "P161–Si162": 2.25, "Si11–Cl159": 2.06}, "bonded_neighbours_Å": {"Si11": "Cl159 2.06, Si27 2.35, Si23 2.35, Si12 2.42", "Cl159": "Si11 2.06", "P161": "Si166 2.24, Si170 2.24, Si162 2.25", "Si162": "H163 1.48, H164 1.48, H165 1.49, P161 2.25"}, "hirshfeld_charges_e": {"Si11": 0.1, "Cl159": -0.06, "P161": -0.12, "Si162": 0.23}, "gap_eV": {"r²SCAN+rVV10": 1.82, "HSE06-D3(BJ)": 2.27}, "dipole_e_Å": -1.12}, {"state": "saddle 1", "is": "a saddle", "energy_eV": 0.48, "lengths_Å": {"P161–Si11": 2.39, "Si162–Cl159": 3.75, "P161–Si162": 2.27, "Si11–Cl159": 2.63}, "angles_deg": {"Si162–P161–Si11": 119, "Cl159–Si11–P161": 75, "P161–Si162–Cl159": 54, "Si11–Cl159–Si162": 76}, "bonded_neighbours_Å": {"Si11": "Si27 2.37, Si23 2.38, Si12 2.44, P161 2.39, Cl159 2.63", "Cl159": "Si11 2.63", "P161": "Si162 2.27, Si170 2.28, Si166 2.28, Si11 2.39", "Si162": "H164 1.47, H163 1.48, H165 1.49, P161 2.27"}, "hirshfeld_charges_e": {"Si11": 0.07, "Cl159": -0.17, "P161": 0.0, "Si162": 0.26}, "gap_eV": {"r²SCAN+rVV10": 1.79, "HSE06-D3(BJ)": 2.24}, "dipole_e_Å": -0.48}, {"state": "intermediate 1", "is": "a minimum", "energy_eV": 0.4, "lengths_Å": {"P161–Si11": 2.34, "Si162–Cl159": 3.66, "P161–Si162": 2.27, "Si11–Cl159": 3.17}, "other_bonds_since_the_reactants": "Si27–Cl159 formed"}, {"state": "saddle 2", "is": "a saddle", "energy_eV": 1.04, "lengths_Å": {"P161–Si11": 2.33, "Si162–Cl159": 2.45, "P161–Si162": 2.44, "Si11–Cl159": 3.47}, "angles_deg": {"Si162–P161–Si11": 127, "Cl159–Si11–P161": 60, "P161–Si162–Cl159": 78, "Si11–Cl159–Si162": 91}, "bonded_neighbours_Å": {"Si11": "P161 2.33, Si27 2.37, Si23 2.40, Si12 2.43", "Cl159": "Si162 2.45", "P161": "Si166 2.27, Si170 2.28, Si11 2.33, Si162 2.44", "Si162": "H163 1.47, H164 1.47, H165 1.51, P161 2.44, Cl159 2.45"}, "hirshfeld_charges_e": {"Si11": 0.06, "Cl159": -0.14, "P161": -0.01, "Si162": 0.22}, "gap_eV": {"r²SCAN+rVV10": 1.83, "HSE06-D3(BJ)": 2.28}, "dipole_e_Å": -0.7}, {"state": "the path's end", "is": "a minimum", "energy_eV": 0.29, "lengths_Å": {"P161–Si11": 2.26, "Si162–Cl159": 2.08, "P161–Si162": 3.8, "Si11–Cl159": 3.84}, "bonded_neighbours_Å": {"Si11": "P161 2.26, Si23 2.39, Si12 2.40, Si27 2.41", "Cl159": "Si162 2.08", "P161": "Si170 2.24, Si166 2.26, Si11 2.26", "Si162": "H163 1.47, H164 1.47, H165 1.48, Cl159 2.08"}, "hirshfeld_charges_e": {"Si11": 0.05, "Cl159": -0.06, "P161": -0.1, "Si162": 0.29}, "gap_eV": {"r²SCAN+rVV10": 1.83, "HSE06-D3(BJ)": 2.27}, "dipole_e_Å": -0.78}, {"state": "the surface after the step", "is": "a minimum", "lengths_Å": {"P161–Si11": 2.26}, "stiff_vibrations_per_cm": [2196, 2209, 2230, 2238, 2261, 2280], "bonded_neighbours_Å": {"Si11": "P161 2.26, Si23 2.38, Si27 2.38, Si12 2.44", "P161": "Si170 2.25, Si166 2.26, Si11 2.26"}, "hirshfeld_charges_e": {"Si11": 0.05, "P161": -0.1}, "gap_eV": {"r²SCAN+rVV10": 1.82, "HSE06-D3(BJ)": 2.27}, "band_edges_from_the_vacuum_eV": {"r²SCAN+rVV10": {"highest_filled": -6.19, "lowest_empty": -4.37}, "HSE06-D3(BJ)": {"highest_filled": -6.52, "lowest_empty": -4.25}}, "dipole_e_Å": -0.96}, {"state": "the leaving gas", "is": "a molecule of SiH₃Cl", "lengths_Å": {"Si162–Cl159": 2.05}, "stiff_vibrations_per_cm": [2243, 2255, 2258], "bonded_neighbours_Å": {"Cl159": "Si162 2.05", "Si162": "H163 1.48, H165 1.48, H164 1.48, Cl159 2.05"}, "hirshfeld_charges_e": {"Cl159": -0.13, "Si162": 0.34}, "homo_lumo_gap_eV": {"r²SCAN+rVV10": 7.32, "HSE06-D3(BJ)": 7.89}}]}, "structures": {"about": "Positions in Å of the reacting groups and the atoms that hold them, with the vacuum along +z. The slab is periodic in its plane, so two bonded atoms may be printed a cell apart. The minima and saddles are r²SCAN+rVV10's.", "the path's start": "Si11 8.40 7.69 14.96; Si12 10.82 7.69 14.97; Si23 7.78 5.77 13.76; Si27 7.78 9.61 13.75; Cl159 7.66 7.71 16.88; P161 9.42 5.95 19.49; Si162 9.36 8.01 20.38; H163 10.55 8.77 19.90; H164 8.13 8.69 19.90; H165 9.36 8.00 21.86; Si166 10.62 5.01 21.15; H167 10.86 3.59 20.81; H168 11.92 5.72 21.23; H169 9.94 5.08 22.47; Si170 7.40 5.33 20.26; H171 7.34 3.85 20.29; H172 7.12 5.86 21.62; H173 6.37 5.84 19.32", "saddle 1": "Si11 8.39 7.71 15.16; Si12 10.83 7.69 14.96; Si23 7.80 5.79 13.88; Si27 7.80 9.58 13.81; Cl159 5.99 8.54 15.84; P161 8.23 7.33 17.52; Si162 8.05 9.11 18.91; H163 9.24 9.97 18.76; H164 6.75 9.79 18.73; H165 8.08 8.42 20.23; Si166 9.72 6.24 18.86; H167 10.51 5.25 18.12; H168 10.55 7.27 19.52; H169 8.84 5.60 19.86; Si170 6.23 6.36 18.01; H171 6.53 5.28 18.99; H172 5.44 7.41 18.68; H173 5.65 5.81 16.78", "saddle 2": "Si11 8.47 7.72 15.15; Si12 10.89 7.70 14.95; Si23 7.78 5.79 13.90; Si27 7.78 9.61 13.89; Cl159 5.74 9.70 16.00; P161 7.82 7.91 17.38; Si162 6.38 9.62 18.36; H163 6.07 11.06 18.33; H164 5.20 8.83 18.73; H165 7.33 9.54 19.53; Si166 9.35 7.50 19.00; H167 10.08 6.25 18.71; H168 10.23 8.67 19.19; H169 8.47 7.30 20.18; Si170 6.48 6.15 17.95; H171 7.33 5.23 18.74; H172 5.41 6.64 18.83; H173 5.98 5.57 16.69", "the path's end": "Si11 8.55 7.63 15.18; Si12 10.93 7.68 14.90; Si23 7.81 5.78 13.87; Si27 7.82 9.56 13.94; Cl159 5.69 9.77 16.61; P161 8.25 7.87 17.40; Si162 5.61 10.31 18.62; H163 5.66 11.78 18.70; H164 4.34 9.79 19.15; H165 6.78 9.70 19.27; Si166 9.58 6.73 18.82; H167 10.12 5.44 18.35; H168 10.66 7.61 19.32; H169 8.63 6.49 19.93; Si170 6.41 6.64 17.81; H171 6.71 5.43 18.60; H172 5.50 7.47 18.63; H173 5.79 6.28 16.52"}, "notes_on_the_results": {"doubts": ["The products apart lie below the path's end, so the surface or the molecule has rearranged, and the desorption energy is no plain binding energy."]}, "run_times": ["relaxations with the learned potential PET-MAD and D3(BJ) (160 atoms): 38 s on 8 vCPUs (AMD EPYC).", "search for the step's paths with the learned potential PET-MAD and D3(BJ) (173 atoms): 4,668 s on 16 vCPUs (AMD EPYC).", "single points of a molecule or a capped cluster in HSE06-D3(BJ), ωB97M-V, r²SCAN+rVV10, in a triple-zeta basis, in PySCF, 8 runs (5 to 27 atoms): 17 to 258 s each on 8 vCPUs (AMD EPYC).", "CCSD(T) of a molecule or a capped cluster in a triple-zeta basis, with MP2 in a quadruple-zeta one, in PySCF, 3 runs (5 to 14 atoms): 13 to 90 s each on 8 vCPUs (AMD EPYC).", "CCSD(T) of a molecule or a capped cluster in a triple-zeta basis, with MP2 in a quadruple-zeta one, in PySCF, 5 runs (22 to 27 atoms): 622 to 1,715 s each on 16 vCPUs (AMD EPYC, Intel Xeon)."]}